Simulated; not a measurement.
{"formula": "Zr8Fe3Cu", "space_group": "C222", "property": "orbital make-up of the electronic states", "method": {"name": "r²SCAN, with Löwdin's projections of the states", "program": "our DFT code", "known_error": "In our tests on 61 crystals, our DFT code and VASP agreed within 0.05 eV on a centre and 1 point on a share nine times in ten, but another choice of orbitals often changes a share by 10 to 60% of itself, and typically moves a centre by 0.1 eV, or by 0.3 for an early metal's d and 0.7 for a metal's p."}, "notes": ["Our DFT code projects the states on free atoms' orbitals, made orthogonal by Löwdin's method, and our own script averages over energy, so counts and shares are approximate.", "A shell's centre is the mean energy of the middle 80% of its filled states, over all its element's atoms, and its marks are the means around their 10% and 90% points. Its count includes its share of the bonds, so a formally empty shell has one too.", "Energies are from the Fermi level, and states are counted down to −12 eV, or −17 for Zr 4d. A shell may have gaps between its marks, so its centre is a mean and needn't be a level. Weight in a distant band can pull a mark far out, and the centre too.", "Densities of states are of both spins, and are converged to about 5%, except beside narrow peaks and in dips. Those at the Fermi level are averaged over about 0.1 eV, so beside a steep edge they take in its tail.", "The rest of the states lies in shells that aren't named, such as most elements' outer s, or in no orbital, as between the atoms. Most metals' empty p shells aren't projected on, so their neighbours' counts and shares take in part of that weight.", "The remaining notes are on the crystal's structure and ground state.", "r²SCAN puts the magnetic metals Cr, Fe and Co too low in energy beside many of their compounds, so one that has been made can seem unstable, most of all where that element is among its competing phases.", "r²SCAN can give a metal moments that are too large, or that the real one lacks, and can choose the wrong order."], "values": {"filled_shells": {"Zr 4d": {"electrons_per_atom": 3.2, "centre_eV": -1.46, "lower_mark_eV": -3.5, "upper_mark_eV": -0.3}, "Fe 3d": {"electrons_per_atom": 6.8, "centre_eV": -2.32, "lower_mark_eV": -3.5, "upper_mark_eV": -0.6}, "Cu 3d": {"electrons_per_atom": 9.6, "centre_eV": -3.72, "lower_mark_eV": -4.0, "upper_mark_eV": -2.7}}, "states_at_the_fermi_level_per_eV_per_atom": 1.13, "mean_states_per_eV_per_atom_in_ranges_from_the_fermi_level": {"−1.5 to 0 eV": 1.3, "−0.3 to 0 eV": 1.28, "0 to 0.3 eV": 1.1, "0 to 1.5 eV": 1.09}, "shares_at_the_fermi_level_percent": {"Zr 4d": 62, "Fe 3d": 21, "Cu 3d": 1, "the rest": 16}, "states_at_the_fermi_level_per_eV_per_atom_of_its_element": {"Zr 4d": 1.05, "Fe 3d": 0.94, "Cu 3d": 0.13}}, "structure": {"cell": {"a": 5.286, "b": 9.329, "c": 9.275}, "sites": [["Zr", "4k", 0.25, 0.25, 0.5845], ["Zr", "4k", 0.25, 0.25, 0.9133], ["Zr", "8l", 0.2477, 0.4144, 0.2481], ["Fe", "2a", 0, 0, 0], ["Fe", "2b", 0, 0.5, 0], ["Fe", "2c", 0.5, 0, 0.5], ["Cu", "2d", 0, 0, 0.5]], "relaxed_in": "r²SCAN", "starting_structure": "a calculated one, made by putting other elements into a structure from the Materials Project or the Crystallography Open Database and relaxing it with the learned potential PET-OMat"}, "ground_state": {"method": "r²SCAN", "program": "our DFT code", "energy_above_hull_meV_per_atom": 93, "magnetic_order": "ferromagnetic"}, "notes_on_the_results": {"notes": ["Within 1.5 eV of the Fermi level the density of states, per eV and atom and averaged over about 0.1 eV, is highest (1.54) at −0.70 eV. Within 1.5 eV of the Fermi level it is lowest (0.90) at the upper end of that range."]}, "run_times": {"this_property": ["Our DFT code, r²SCAN single point with density of states (12 atoms, 256 k-points, 1,372-point k-mesh for the density of states, spin-polarised): 3.2 min on 16 vCPUs (AMD EPYC)."]}}